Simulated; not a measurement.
{"formula": "Sc4Bi3Se", "space_group": "Cmmm", "property": "electric field gradients and quadrupole couplings", "method": {"name": "r²SCAN+rVV10", "program": "dft", "known_error": "In our tests on 74 crystals, 83 quadrupole couplings of various elements lay typically 10% from the measured ones, and within 25% four times in five, though small ones can be far off."}, "notes": ["Spin–orbit coupling is left out, which can move the gradients at and beside Bi. In our tests it moved some heavy elements' by next to nothing, and Bi's in Bi₂Se₃ by over half."], "caution": "Some of these results are doubtful; see the notes after them.", "values": {"sites": null}, "structure": {"cell": {"a": 8.296, "b": 11.714, "c": 4.135}, "sites": [["Sc", "4g", 0.2391, 0, 0], ["Sc", "4j", 0, 0.2432, 0.5], ["Bi", "2c", 0.5, 0, 0.5], ["Bi", "4e", 0.25, 0.25, 0], ["Se", "2d", 0, 0, 0.5]], "relaxed_in": "r²SCAN+rVV10", "starting_structure": "a calculated one from the Alexandria database"}, "ground_state": {"method": "r²SCAN+rVV10", "program": "dft", "energy_above_hull_meV_per_atom": 38, "magnetic_order": "none"}, "notes_on_the_results": {"notes": ["The gradients are for atoms at rest. Vzz is the tensor's principal value of largest size, in 10²¹ V/m², and η its asymmetry. C_Q is the size of eQVzz/h, for ²⁰⁹Bi, which has spin 9/2 and Q = −422 mb (arXiv:2503.19488). A site's number counts its element's sites in the structure's order. None is given as a value, since a gradient at Bi didn't settle.", "At Bi1, Vzz = −1.93 along a and η = 0.27, so ²⁰⁹Bi has C_Q = 19.7 MHz and its highest NQR line at 3.26 MHz.", "The gradient at Bi2 didn't settle, since its Vzz of about +0.28 changes by 0.10 on a coarser mesh of k-points.", "By Löwdin's projections, Bi1's p orbital along the axis of Vzz holds 1.36 electrons, and the two across it 1.34 each on average. These counts move charge from anions to cations, so they compare only between sites with like neighbours, and to about 0.03 electron. In our tests an imbalance of under 0.2 electron followed the gradient poorly.", "Vzz at other sites: Sc1 −1.51, Sc2 +1.53, Se +2.10.", "At another element's site that isn't called unsure, a coarser mesh of k-points may change the gradient by up to a quarter, or by 0.04 × 10²¹ V/m² where it is small."]}, "run_times": {"this_property": ["r²SCAN+rVV10 single point with electric field gradients, 2 runs (8 atoms, 800 eV cutoff): 31 s (960 k-points) and 51 s (2,000 k-points) on 16 vCPUs (AMD EPYC).", "r²SCAN+rVV10 single point (8 atoms, 432 k-points): 33 s on 4 vCPUs (AMD EPYC).", "Together these used 24 vCPU-minutes."]}}